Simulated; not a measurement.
{"formula": "Li4RhPdCd2", "space_group": "P-4m2", "property": "relaxed structure and formation energy", "method": {"name": "r²SCAN", "program": "dft", "known_error": "On alloys and other crystals with few anions or none in our tests, it missed measured formation enthalpies by 0.05 eV per atom and volumes by 1.5% on average. Its competing phases and elements may have used any of our builds. Put on one zero, their energies agreed within 0.13 meV per atom in nine of ten, but about one magnetic run in fifty ended in another state."}, "notes": ["A learned potential took the relaxation's first steps, and DFT finished it. No distortion of lower symmetry was looked for, except any that an order of spins or orbitals brings, so the crystal may be unstable against one.", "The hull is built from a list of measured and predicted phases of these elements, in the same method. Most of those were relaxed by a learned potential and then loosely by DFT, which in a few left the potential's cell as it was.", "In our tests the cohesive energies of 22 transition metals missed by 0.4 eV per atom on average, and a compound carries its elements' errors in proportion.", "The states at the Fermi level are averaged over about 0.1 eV.", "A label such as Li1 counts that element's sites, in the structure's order.", "Our list of phases has no other structure of this formula, so none was compared."], "structure": {"cell": {"a": 4.418, "c": 6.401}, "sites": [["Li", "1a", 0, 0, 0], ["Li", "1c", 0.5, 0.5, 0.5], ["Li", "2g", 0, 0.5, 0.2469], ["Rh", "1b", 0.5, 0.5, 0], ["Pd", "1d", 0, 0, 0.5], ["Cd", "2g", 0, 0.5, 0.7563]], "relaxed_in": "r²SCAN", "before_relaxation": {"source": "a calculated one from the Open Quantum Materials Database", "space_group": "P-4m2", "cell": {"a": 4.439, "c": 6.293}, "sites": [["Li", "1a", 0, 0, 0], ["Li", "1c", 0.5, 0.5, 0.5], ["Li", "2g", 0, 0.5, 0.2491], ["Rh", "1b", 0.5, 0.5, 0], ["Pd", "1d", 0, 0, 0.5], ["Cd", "2g", 0, 0.5, 0.7562]]}}, "values": {"formation_energy_eV_per_atom": -0.305, "energy_above_hull_meV_per_atom": 3, "cohesive_energy_eV_per_atom": 2.55, "band_gap_eV": 0.0, "states_at_fermi_level_per_eV_per_atom": 0.34, "unenhanced_sommerfeld_coefficient_mJ_per_K2_per_mol_of_atoms": 0.81, "density_g_per_cm3": 6.14, "volume_Å3_per_atom": 15.62, "magnetic_order": "none", "dimensions_of_bonding": 3, "is_polar": false, "nearest_neighbours_Å": {"Li–Cd": 2.7, "Rh–Cd": 2.7, "Li–Li": 2.72, "Li–Pd": 2.74}, "neighbours": {"Li1": "4 Cd at 2.70 Å, 4 Li at 2.72 Å, 4 Rh at 3.12 Å and 2 Pd at 3.20 Å", "Li2": "4 Li at 2.74 Å, 4 Cd at 2.75 Å, 4 Pd at 3.12 Å and 2 Rh at 3.20 Å", "Li3": "4 Li (2 at 2.72 and 2 at 2.74 Å), 2 Rh at 2.72 Å, 2 Pd at 2.74 Å and 5 Cd (4 at 3.12 and 1 at 3.14 Å)", "Rh": "4 Cd at 2.70 Å and 10 Li (4 at 2.72, 4 at 3.12 and 2 at 3.20 Å)", "Pd": "10 Li (4 at 2.74, 4 at 3.12 and 2 at 3.20 Å) and 4 Cd at 2.75 Å", "Cd": "9 Li (4 at 2.70 to 2.75 and 5 at 3.12 to 3.14 Å), 2 Rh at 2.70 Å and 2 Pd at 2.75 Å"}, "lowest_mixture_of_other_formulas": [{"formula": "Li2PdCd", "space_group": "I-4m2", "share_of_atoms": 0.5, "formation_energy_eV_per_atom": -0.389, "structure_is_from": "OQMD"}, {"formula": "Li3Rh2Cd", "space_group": "P-62m", "share_of_atoms": 0.375, "formation_energy_eV_per_atom": -0.216, "structure_is_by_analogy": true}, {"formula": "LiCd", "space_group": "Fd-3m", "share_of_atoms": 0.125, "formation_energy_eV_per_atom": -0.262, "structure_is_from": "the Materials Project"}], "energy_above_that_mixture_meV_per_atom": 3}, "notes_on_the_results": {"notes": ["The formation energy is relative to bcc Li, fcc Rh, fcc Pd (ferromagnetic in r²SCAN, unlike the real metal; the moments lower that metal by about 10 meV per Pd atom) and hcp Cd.", "No lower state came from starting with parallel or opposed spins."]}, "run_times": {"relaxation_and_ground_state": ["The learned potential PET-MAD, first guess at the structure, which DFT may not use (8 atoms): 13 s on 4 vCPUs (AMD EPYC).", "r²SCAN single point, 9 runs: from 10 s (8 atoms, 256 k-points, light settings) to 48 s (16 atoms, 128 k-points, spin-polarised, light settings) on 4 vCPUs, summing to 3.6 min.", "r²SCAN single point (16 atoms, 128 k-points, spin-polarised, light settings): 19 s on 16 vCPUs (Intel Xeon).", "r²SCAN relaxation (8 atoms, 294 k-points, 6 steps): 29 s on 4 vCPUs (Intel Xeon).", "r²SCAN single point with band energies (8 atoms, 384 k-points, bands at 179 k-points): 31 s on 4 vCPUs (AMD EPYC).", "Together these used 24 vCPU-minutes."]}}